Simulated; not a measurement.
{"formula": "CaY2S4", "space_group": "Pnma", "property": "point defect", "of": {"defect": "Ca on Y's site", "site": ["Y", "4c", 0.3917, 0.25, 0.9168]}, "method": {"name": "HSE06 supercell at one k-point, with the atoms held where r²SCAN left them after a search in PBEsol, and corrected for its size", "program": "VASP 6.6.1, with our DFT code for the band gap and the permittivities, and pydefect 0.10.1 for the correction", "known_error": "This sort of defect wasn't checked systematically, but donors' levels deeper than 0.1 eV were 0.3 eV from measured ones on average, and anion vacancies' 0.5 eV; it binds localised holes less deeply than our study in r²SCAN, by up to 2 eV in the widest gaps."}, "notes": ["Charges from +1 to −1 were calculated, in a supercell of 84 atoms whose images lie 11.7 Å apart. There, at one mean-value k-point, away from Γ, VASP relaxed eleven defect structures with PBEsol, and then, with r²SCAN, the best at each charge that the defect held. A relaxation stops, often at its first step in the second functional, once it is predicted to gain under 4 meV more in the first or 8 meV in the second, and that gain is counted. One that runs out of steps may have up to 50 meV left. The size correction (after Kumagai and Oba) uses a static permittivity of 14.3 to 15.5 by axis. Of two sites it is on the one that is lowest at a charge of −1, by 0.06 eV in PBEsol. Its other charges were started only there, and on another site its levels may differ.", "Only the nearest neighbours are listed, so longer bonds may be left out.", "The remaining notes are on the crystal's structure and ground state.", "The gap in r²SCAN is typically 20 to 30% too narrow, by our tests."], "caution": "Some of these results are doubtful; see the notes after them.", "structure": {"cell": {"a": 12.997, "b": 3.898, "c": 13.133}, "sites": [["Ca", "4c", 0.1298, 0.25, 0.0819], ["Y", "4c", 0.3541, 0.25, 0.2967], ["Y", "4c", 0.3917, 0.25, 0.9168], ["S", "4c", 0.0288, 0.25, 0.8824], ["S", "4c", 0.2442, 0.25, 0.4744], ["S", "4c", 0.2821, 0.25, 0.737], ["S", "4c", 0.4672, 0.25, 0.1173]], "relaxed_in": "r²SCAN", "starting_structure": "a calculated one from the Materials Project"}, "values": {"host_band_gap_eV": 2.47, "stable_charges": [0, -1], "further_charges_may_be_stable": true, "transition_levels": [{"charges": "0/-1", "above_valence_band_eV": null, "below_conduction_band_eV": null}]}, "ground_state": {"method": "r²SCAN", "program": "our DFT code", "energy_above_hull_meV_per_atom": 0, "magnetic_order": "none"}, "notes_on_the_results": {"notes": ["VASP then ran HSE06 on three of the defect's structures and on the perfect cell, with the atoms held. Those are the states that were stable in r²SCAN or might become so, and the hybrid hasn't tested any other charge. The valence-band top is the perfect cell's highest level, moved by r²SCAN's step from its k-point to the true top, and the gap of 2.5 eV is HSE06's by our DFT code.", "As the Fermi level rises through the gap, the defect's charge goes from 0 to −1. (0/−1) isn't settled: at a charge of 0, the study in r²SCAN, with self-interaction taken out, traps its hole, and the hybrid binds it less than that study does, and by under 0.6 eV if at all, on a structure from that study. Whatever that state's energy, the charges +1 and −1 cross 0.02 eV above the valence-band top and 2.44 eV below the conduction-band bottom, so the acceptor level is at least that deep. It isn't known whether the defect can turn positive.", "Counting from the valence-band top, the study from r²SCAN's energies, in the same gap, has (0/−1) at 0.30 eV. That study's energy at a charge of 0 isn't plain r²SCAN's, whose self-interaction tends to spread a carrier. The trapped hole's energy is taken from its orbital, as calculated in the same structure without that carrier.", "At a charge of −1, it has 6 S at 2.78 to 2.92 Å, where Y had 6 S at 2.71 to 2.81 Å.", "With self-interaction taken out, the study in r²SCAN traps a hole 0.30 eV from the valence-band top, at a charge of 0. Methods can differ by half an eV or more on such a carrier, even on one structure.", "These further numbers aren't settled. A state at a charge of 0 isn't counted, since a carrier is bound less than in r²SCAN with its self-interaction taken out. If it is counted, then by HSE06's own states, at +1, 0 and −1, (0/−1) lies 0.05 eV above the valence-band top. The energy of so spread a hole depends on the cell. At its one k-point, the perfect crystal's highest filled level lies 0.15 eV below the valence-band top, and the hole gains up to 0.07 eV by exchange with itself.", "No starting structure put a second hole into the first one's distortion, so a state with two may lie lower than any here, which would deepen its level or add one.", "HSE06 often makes so wide a gap too narrow, by a few tenths of an eV or, in the widest, by over 2 eV, so levels may lie further from one edge or both than is given, and one just inside the true gap may be missed.", "The remaining notes are on the crystal's structure and ground state.", "Learned potentials relaxed some other structures of this formula and put them higher, and DFT didn't calculate them, so one may still be lower."]}, "run_times": {"this_property": ["Our DFT code, r²SCAN single point (28 atoms, 20 k-points): 20 s on 4 vCPUs (AMD EPYC).", "Our DFT code, HSE06 single point (28 atoms, 24 k-points): 3.9 min on 32 vCPUs (AMD EPYC).", "Our DFT code, r²SCAN single point with band energies (28 atoms, 32 k-points, bands at 4 k-points): 10 s on 16 vCPUs (AMD EPYC).", "Our DFT code, r²SCAN DFPT Γ-point phonons, permittivity and Born charges with their ground state (28 atoms, 24 k-points, further k-points of its own for the field's response): 3.6 min on 16 vCPUs (AMD EPYC).", "pydefect, finite-size charge corrections, 20 runs: 2 to 6 s each on 4 vCPUs (AMD EPYC), summing to 61 s.", "Its runs, timed or not, include those on the perfect crystal, and the semilocal search for the defect's structures."]}}